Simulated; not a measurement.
{"material": "amorphous Ge₃₅Se₆₅", "family": "selector and phase-change alloys", "design": {"base": "Ge", "second": "Se", "second_percent": 65, "third": null, "third_percent": 0, "fourth": null, "fourth_percent": 0}, "nominal_atomic_percent": {"Ge": 35.0, "Se": 65.0}, "method": "One cell of this glass, which learned potentials quenched from the melt and DFT then relaxed. One cell's values scatter about the glass's. The melts were cooled under a load, which was chosen to bring six trial glasses near their measured densities. So fast a quench leaves more disorder than a real glass has, and the composition may really crystallise or unmix. VASP then calculated the cells in r²SCAN+rVV10 at one k-point, without spin. A learned potential proposes how the ions follow a strain or a field, and directions in which it slides are pinned. That can leave one cell's modulus a fifth too high. The moduli are Voigt's averages, an upper bound. Neighbours are counted within 0.4 Å of the sum of their covalent radii but not across four-membered rings, and their means are over the atoms. The mean bond length averages each kind of bond's median. The formation energy is from the elements' crystals and molecules, with no correction. The electrons' responses are plain r²SCAN's. The spectrum is of independent electrons on a finer mesh, with the empty bands raised by HSE06's shift. Tauc's line is fitted where α is 100,000 to 400,000 per cm. The index is at 1550 nm, from that spectrum alone. The index leaves out the defects' absorption, below the Tauc gap or under 0.25 eV in r²SCAN. A nearly gapless cell's index can be a fifth from the others'.", "check_against_measurements": {"summary": "Against measurements on chalcogenide films and glasses, this method's mean error, and its root-mean-square error in a change, were: density 3% low and 4% (32 cases, and 1 with no value); Young's modulus 14% low and 20% (32 cases); index 7% high and 11% (18 cases); dielectric constant κ 4% high and 24% (8 cases, and 2 with no value); Tauc gap 22% low and 29% (27 cases). Over amorphous materials of all sorts, they were 1% high and 2% for 50 bond lengths, and 1% high and 13% for 53 coordination numbers. Between like materials the Tauc gap did no better than predicting no change. There were too few cases to judge dielectric constant κ. No formation energy or thermal conductivity was compared.", "properties": {"density": {"bar": "met", "least_change_taken_as_resolved": "10%"}, "Young's modulus": {"bar": "missed, with an error in a change of 20%, against a bar of 13% and 44% for predicting no change", "least_change_taken_as_resolved": "22%"}, "refractive index": {"bar": "missed, with an error in a change of 11%, against a bar of 3.5% and 22% for predicting no change", "least_change_taken_as_resolved": "13%"}, "mean bond length": {"bar": "missed, with an error in a change of 2.7% among films, against a bar of 2% and 22% for predicting no change", "least_change_taken_as_resolved": "4%"}, "mean coordination number": {"bar": "missed, with an error in a change of 13% (15% among films), against a bar of 10% and 69% for predicting no change", "least_change_taken_as_resolved": "17%"}}, "failed": {"Tauc gap, between like materials": "an error in a change of 29%, against a bar of 9% and 24% for predicting no change"}}, "atoms_in_the_cell": {"Ge": 35, "Se": 65}, "density_g_per_cm3": 4.218, "youngs_modulus_gpa": 14.802, "mean_coordination": 2.7, "mean_bond_length_angstrom": 2.385, "formation_energy_ev_per_atom": -0.205, "static_dielectric_constant": 8.361, "refractive_index": 2.53, "tauc_gap_ev": 1.461, "bulk_modulus_gpa": 10.243, "shear_modulus_gpa": 5.878, "electronic_dielectric_constant": 6.095, "hse06_gap_between_levels_at_gamma_ev": 1.29, "failures": [], "structure_from_the_learned_potential": {"cubic_cell_side_angstrom": 14.347, "positions_angstrom": {"Ge": [[3.39, 3.375, 13.827], [10.943, 7.661, 4.565], [2.693, 5.794, 5.164], [10.143, 12.805, 7.424], [9.173, 4.041, 11.868], [0.112, 1.94, 14.07], [6.444, 12.13, 13.063], [4.529, 11.337, 7.125], [7.696, 9.862, 11.563], [4.826, 0.837, 13.06], [8.46, 0.75, 12.88], [5.506, 10.041, 3.977], [2.271, 2.695, 7.143], [11.178, 2.292, 4.883], [1.447, 10.33, 8.997], [12.202, 10.355, 3.216], [11.994, 1.843, 12.228], [10.299, 1.857, 9.087], [8.193, 3.197, 3.733], [4.074, 0.326, 7.411], [9.882, 0.323, 3.822], [10.992, 7.57, 2.082], [0.101, 12.629, 0.763], [3.513, 7.193, 7.794], [0.778, 7.976, 11.548], [3.2, 6.246, 11.617], [7.805, 6.652, 3.334], [13.178, 2.311, 7.285], [8.992, 6.939, 10.069], [2.511, 11.434, 5.657], [7.455, 0.344, 6.204], [2.978, 11.452, 2.533], [10.628, 9.934, 9.788], [13.674, 11.116, 11.721], [14.051, 7.04, 3.344]], "Se": [[11.046, 7.687, 9.128], [7.21, 12.048, 10.836], [12.817, 6.354, 5.287], [7.994, 1.152, 2.579], [0.563, 11.14, 6.931], [12.831, 12.632, 13.393], [12.957, 12.679, 2.953], [12.406, 11.497, 9.73], [6.457, 4.711, 3.154], [3.793, 9.546, 8.687], [1.254, 0.302, 1.073], [8.546, 5.132, 8.632], [0.893, 5.636, 11.716], [10.973, 9.801, 1.28], [9.184, 6.328, 12.362], [0.467, 3.718, 8.269], [14.339, 9.404, 3.427], [9.037, 10.725, 8.238], [8.742, 12.96, 5.075], [4.251, 5.734, 9.517], [13.494, 1.75, 4.95], [4.644, 12.905, 8.886], [3.094, 1.983, 11.925], [8.819, 2.872, 13.906], [5.313, 11.834, 2.384], [11.104, 3.488, 6.998], [6.457, 10.359, 6.136], [14.284, 1.471, 11.739], [1.382, 6.9, 6.813], [1.746, 0.376, 6.945], [6.619, 8.558, 2.537], [1.975, 6.403, 2.967], [9.987, 9.766, 12.081], [12.505, 0.594, 8.723], [10.449, 3.92, 3.314], [10.978, 9.98, 5.202], [4.332, 2.473, 8.343], [4.841, 6.631, 5.897], [1.702, 10.862, 0.605], [4.239, 12.926, 13.376], [4.938, 2.062, 0.732], [8.893, 6.836, 5.439], [9.106, 6.389, 1.354], [3.013, 8.574, 12.042], [13.527, 9.057, 12.898], [7.893, 2.676, 6.042], [7.576, 3.571, 10.145], [3.079, 9.528, 4.154], [2.588, 3.446, 4.926], [0.179, 8.393, 9.291], [8.021, 13.341, 0.064], [10.935, 13.477, 2.005], [11.402, 3.761, 10.947], [10.384, 0.138, 11.567], [12.914, 6.37, 1.378], [1.978, 13.055, 3.987], [4.602, 5.33, 13.29], [5.252, 14.227, 5.401], [7.039, 8.272, 9.955], [6.5, 9.837, 13.618], [1.486, 11.774, 10.896], [8.241, 14.251, 8.37], [12.168, 2.312, 0.197], [1.33, 3.793, 0.572], [6.576, 1.009, 11.451]]}}, "structure_relaxed_by_dft": {"cubic_cell_side_angstrom": 14.457, "positions_angstrom": {"Ge": [[3.055, 3.268, 13.742], [11.148, 7.493, 4.76], [2.646, 5.819, 5.065], [10.019, 13.368, 8.011], [9.105, 4.065, 12.04], [14.405, 1.517, 14.072], [6.362, 12.273, 13.211], [4.547, 11.212, 7.03], [7.694, 10.045, 11.661], [4.676, 0.802, 13.082], [8.366, 0.74, 12.967], [5.55, 9.924, 3.955], [2.655, 2.64, 7.063], [11.254, 2.43, 5.479], [1.439, 10.374, 8.926], [12.305, 10.499, 3.989], [11.804, 1.703, 12.328], [10.62, 2.669, 8.088], [8.458, 3.161, 3.725], [4.275, 0.132, 7.156], [10.377, 0.51, 4.063], [11.13, 7.9, 2.303], [14.345, 12.322, 1.015], [3.45, 7.165, 7.751], [0.646, 7.978, 11.381], [3.067, 6.193, 11.505], [7.973, 6.592, 3.335], [13.65, 2.939, 7.494], [8.915, 7.029, 10.228], [2.614, 11.449, 5.51], [7.568, 0.398, 6.192], [3.023, 11.301, 2.325], [10.593, 10.147, 9.883], [13.725, 11.202, 11.692], [14.202, 7.223, 3.295]], "Se": [[10.917, 7.859, 9.238], [7.14, 12.239, 10.973], [13.088, 6.125, 5.12], [8.462, 1.052, 2.664], [0.697, 11.349, 6.885], [12.909, 12.506, 13.407], [12.804, 12.739, 4.576], [12.484, 11.567, 9.675], [6.748, 4.619, 2.903], [3.762, 9.515, 8.667], [1.301, 14.373, 0.65], [8.519, 5.161, 8.824], [0.745, 5.63, 11.534], [10.968, 10.263, 2.031], [9.06, 6.397, 12.517], [1.212, 3.638, 8.572], [0.004, 9.58, 3.567], [9.014, 11.09, 8.422], [9.212, 13.26, 5.427], [4.27, 5.733, 9.464], [13.674, 2.382, 5.154], [4.659, 12.833, 8.715], [2.942, 1.841, 11.841], [8.702, 2.84, 14.046], [5.385, 11.644, 2.296], [12.135, 4.697, 7.889], [6.537, 10.334, 6.079], [14.048, 1.326, 11.694], [1.316, 6.89, 6.752], [1.975, 0.383, 6.664], [6.669, 8.433, 2.548], [1.939, 6.39, 2.847], [9.99, 10.009, 12.186], [12.605, 1.123, 8.55], [10.669, 3.964, 3.645], [11.294, 9.561, 5.904], [4.751, 2.218, 8.143], [4.796, 6.64, 5.867], [1.873, 10.705, 0.44], [4.129, 12.999, 13.523], [4.67, 2.099, 0.605], [8.992, 6.743, 5.478], [9.357, 6.655, 1.409], [2.906, 8.532, 11.872], [13.562, 9.067, 12.75], [7.867, 2.75, 5.992], [7.445, 3.706, 10.345], [3.139, 9.468, 4.125], [2.731, 3.48, 4.838], [0.099, 8.463, 9.106], [7.805, 13.578, 0.151], [11.952, 13.797, 2.65], [11.316, 3.754, 11.257], [10.208, 0.026, 11.646], [12.999, 6.844, 1.286], [2.132, 12.992, 3.778], [4.335, 5.214, 13.229], [5.5, 14.197, 5.173], [7.011, 8.434, 10.069], [6.522, 9.963, 13.726], [1.488, 11.741, 10.858], [7.858, 0.154, 8.475], [12.108, 1.824, 0.24], [0.948, 3.633, 0.245], [6.474, 1.029, 11.533]]}}, "run_times": ["melt and quench on a learned NEP in LAMMPS, and an anneal on PET-MAD-S 1.6, 6 runs (100 atoms): 713 to 1,383 s each on 4 vCPUs (AMD EPYC, Intel Xeon).", "r²SCAN+rVV10 relaxation in VASP, 6 runs (100 atoms): 389 to 2,825 s each on 16 vCPUs (AMD EPYC, Intel Xeon).", "r²SCAN response to a field in VASP, 4 runs (100 atoms): 1,396 to 2,297 s each on 16 vCPUs (AMD EPYC).", "r²SCAN+rVV10 force constants in VASP, 4 runs (100 atoms): 418 to 488 s each on 16 vCPUs (AMD EPYC, Intel Xeon).", "r²SCAN+rVV10 elastic constants in VASP, 6 runs (100 atoms): 781 to 1,011 s each on 16 vCPUs (AMD EPYC, Intel Xeon).", "HSE06 levels in VASP, 4 runs (100 atoms): 139 to 210 s each on 16 vCPUs (AMD EPYC, Intel Xeon).", "r²SCAN optical spectrum in VASP, 4 runs (100 atoms): 366 to 671 s each on 16 vCPUs (AMD EPYC, Intel Xeon)."]}